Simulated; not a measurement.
{"formula": "Ca2InRuO6", "space_group": "P2_1/c", "property": "band gap", "method": {"name": "HSE06, without phonons or spin–orbit coupling", "program": "dft", "known_error": "In our one test on a magnet of a 4d or 5d metal HSE06's gap was about 2 eV wider than the measured one, and in 44 magnetic insulators of 3d metals it missed by 0.7 eV on average."}, "notes": ["Whether the gap is direct is judged in the zone of the magnetic cell, which is twice as large as the crystal's primitive cell and folds its bands.", "HSE06 with spin–orbit coupling isn't set up here for magnets.", "Spin–orbit coupling, which is left out, may change this gap.", "The remaining notes are on the crystal's structure and ground state.", "r²SCAN can choose the wrong magnetic order, or give one to a crystal that really has none."], "caution": "The crystal's structure or ground state is in some doubt; see the notes after the results.", "values": {"band_gap_eV": 2.48, "gap_type": "indirect", "least_direct_gap_eV": 2.55, "band_gap_with_spin_orbit_eV": null}, "structure": {"cell": {"a": 5.462, "b": 5.677, "c": 9.534, "beta": 124.8}, "sites": [["Ca", "4e", 0.2644, 0.0587, 0.7486], ["In", "2a", 0, 0, 0], ["Ru", "2d", 0.5, 0, 0.5], ["O", "4e", 0.1575, 0.039, 0.2628], ["O", "4e", 0.2611, 0.6884, 0.0516], ["O", "4e", 0.3756, 0.2138, 0.0585]], "relaxed_in": "r²SCAN", "starting_structure": "a calculated one from the Alexandria database"}, "ground_state": {"method": "r²SCAN", "program": "dft", "energy_above_hull_meV_per_atom": 0, "band_gap_eV": 1.23, "magnetic_order": "antiferromagnetic"}, "notes_on_the_results": {"notes": ["The remaining notes are on the crystal's structure and ground state.", "The ground state leaves out spin–orbit coupling, which is strong on Ru, and can change or remove the moments, and with them the order and any gap."]}, "run_times": {"this_property": ["HSE06 single point (40 atoms, 16 k-points, spin-polarised): 47 s on 32 vCPUs (AMD EPYC)."]}}